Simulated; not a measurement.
{"formula": "La1.75Gd0.25O3", "space_group": "P-3m1", "property": "random alloy", "of": {"alloy": "(La1-xGdx)2O3", "x": 0.125}, "method": {"name": "r²SCAN on a special quasirandom cell of 60 atoms, at 0 K and without the entropy of mixing; the gap is HSE06's without spin–orbit coupling, from that cell's highest filled level to its lowest empty one", "program": "The DFT code, and icet 4.0 for the arrangement"}, "notes": ["The gap is that of one small arrangement, whose outermost levels may lie on a few atoms, so it can differ in a larger cell.", "r²SCAN can choose the wrong magnetic order for an end member, or give one to a crystal that really has none.", "The cell holds only 3 Gd atoms, so it is a rough stand-in for a random alloy.", "The distances are means over each shared site's 7 nearest atoms.", "The formation energy is relative to double hcp La, ferromagnetic hcp Gd and O₂ molecules."], "values": {"band_gap_eV": 5.3, "mixing_energy_meV_per_atom": 5.8, "interaction_parameter_eV_per_shared_site": 0.134, "formation_energy_eV_per_atom": -3.678, "net_spin_moment_μB_per_atom": null, "mean_sizes_of_spin_moments_in_atomic_spheres_μB": {"Gd": 6.85}, "density_g_per_cm3": 6.79, "volume_Å3_per_atom": 16.15, "volume_above_vegards_law_percent": 0.1, "mean_nearest_neighbour_distances_Å": {"La–O": 2.53, "Gd–O": 2.46}}, "structure": {"cell": {"a": 3.912, "c": 6.095}, "sites": [[{"La": 0.875, "Gd": 0.125}, "2d", "1/3", "2/3", 0.2463], ["O", "1a", 0, 0, 0], ["O", "2d", "1/3", "2/3", 0.6464]], "relaxed_in": "r²SCAN", "starting_structure": "one between the relaxed La2O3 and Gd2O3, both begun in the structure of La2O3, which is a calculated one from the Materials Project"}, "ground_state": {"method": "r²SCAN", "program": "dft", "energy_above_hull_meV_per_atom": 10}, "notes_on_the_results": {"notes": ["Among measured and predicted phases the hull is of La2O3 (P-3m1) and Gd2O3 (Ia-3), and lies 4 meV per atom below the end members in this structure, from which the mixing energy is taken.", "The cell's spins were started in the antiferromagnetic order that was found for Gd2O3. No other start was tried, so a lower state may exist, and a real alloy's spins may be disordered. The mixing energy is taken from each end member's own lowest state, which for La2O3 has no moments.", "The cell's net moment of 0.35 μB per atom doesn't count as a value, since it depends on how this one arrangement shares the atoms between the two directions of spin.", "The structure is the supercell's average, in La2O3's symmetry, and the atoms lie up to 0.19 Å from its sites. A learned potential took the relaxation's first steps, and DFT finished it.", "Another structure of this formula, one built by analogy with a form of DyY₇O₁₂, in space group I2_12_12_1, lies 2 meV per atom below the crystal, which counts as a tie, and its volume is about 12% larger."], "on_the_method": {"known_error": "In our tests on crystals other than halides to which it gave 4 to 6 eV, HSE06 missed 14 measured band gaps by 0.4 eV on average, nearly always too narrow, and 28 edges of absorption by as much, either way."}}, "run_times": {"this_property": ["r²SCAN single point, 14 runs: from 3 s (5 atoms, 108 k-points, spin-polarised, light settings) to 52 s (10 atoms, 72 k-points, spin-polarised, light settings) on 4 vCPUs, summing to 3.5 min.", "r²SCAN single point, 2 runs (spin-polarised): 11 s (10 atoms, 400 k-points) and 6.7 min (60 atoms, 45 k-points) on 16 vCPUs (AMD EPYC).", "r²SCAN relaxation, 2 runs (5 atoms, 144 k-points): 13 s (spin-polarised, 5 steps) and 19 s (8 steps) on 4 vCPUs.", "r²SCAN relaxation (60 atoms, 12 k-points, spin-polarised, 7 steps): 7.8 min on 16 vCPUs (AMD EPYC).", "r²SCAN single point with band energies, 4 runs (5 atoms, 144 k-points): from 2 s (bands at 21 k-points) to 4 s (bands at 101 k-points) on 4 vCPUs (AMD EPYC), summing to 12 s.", "r²SCAN single point with band energies, 5 runs (spin-polarised): from 12 s (10 atoms, 400 k-points, bands at 13 k-points) to 32 min (60 atoms, 45 k-points, bands at 78 k-points) on 16 vCPUs, summing to 67 min.", "The learned potential PET-OMat, first guess at the structure, which DFT may not use (5 atoms): 7 s on 4 vCPUs (Intel Xeon).", "The learned potential PET-OMat, relaxations of the shaken end members, with the choice of their supercell (60 atoms): 16 s on 4 vCPUs (AMD EPYC).", "icet and the learned potential PET-OMat, search for a special quasirandom structure, and its relaxation to start DFT from (60 atoms): 20 s on 4 vCPUs (AMD EPYC).", "HSE06 single point with band energies (60 atoms, 8 k-points, bands at 3 k-points, spin-polarised): 51 min on 32 vCPUs (AMD EPYC).", "Together these used 49 vCPU-hours.", "Its runs, timed or not, include those on its pure end members."]}}